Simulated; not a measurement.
{"formula": "Ba2Au15In2", "space_group": "R-3m", "property": "optical response and colour of a metal", "method": {"name": "r²SCAN", "program": "dft", "known_error": "In our tests on 21 metals, its reflectance near 633 nm missed the measured one by 4 percentage points in the median, but by 19 to 28 in copper, TiN and AuAl₂, and in an earlier test by 38 in VN."}, "notes": ["The spectrum is that of independent particles, without local fields or spin–orbit coupling. The free electrons' damping isn't calculated, but taken as 0.1 eV. The transitions between bands are smeared by 0.1 eV, and their lifetimes, which would smooth peaks and dips, are left out.", "A reflectance is a flat surface's at normal incidence, and the colour is that of its mirror reflection in daylight. They and ε are means over polarisations. The film is free-standing and has that mean ε, and the sunlight is AM1.5G. The sphere is far smaller than the wavelength, and a value for a range is a mean over photon energy.", "r²SCAN puts the filled d bands of Au too high, so any transitions from them begin too low, in a true metal by some tenths of an eV.", "The lowest plasmon is taken as the first energy at which ε₁ rises through zero with an ε₂ under 2, or under 5 if that zero is sharp."], "structure": {"cell": {"a": 9.795, "c": 14.352}, "sites": [["Ba", "6c", 0, 0, 0.3478], ["Au", "9d", 0.5, 0, 0.5], ["Au", "18f", 0.3084, 0, 0], ["Au", "18h", 0.1652, 0.8348, 0.4866], ["In", "6c", 0, 0, 0.0994]], "relaxed_in": "r²SCAN", "starting_structure": "a calculated one from the Alexandria database"}, "values": {"unscreened_plasma_energy_of_free_electrons_eV": 4.11, "least_unscreened_plasma_energy_over_polarisations_eV": 3.57, "polarisation_of_plasmon_and_onset": "along c", "lowest_plasmon_eV": null, "interband_onset_eV": null, "reflectance_percent": {"450 nm": 49, "550 nm": 60, "633 nm": 68, "650 nm": 69}, "permittivity_at_633_nm": {"ε1": -9.9, "ε2": 12}, "interband_ε2": {"0.5 eV": 105, "0.75 eV": 58, "1 eV": 38, "1.25 eV": 24, "1.5 eV": 18, "2 eV": 11, "3 eV": 8.8, "5 eV": 5.0}, "plasmonic_quality_−ε1/ε2_at_633_nm": 0.84, "colour_CIELAB": {"L*": 82, "a*": 5, "b*": 11, "C*": 12}, "sunlight_absorbed_by_an_opaque_piece_percent": 32, "daylight_through_a_10_nm_film_percent": 38, "width_of_hyperbolic_range_eV": 0.0, "absorption_of_a_small_sphere_in_water_um2_per_um3": {"400 to 700 nm": 25, "700 to 1350 nm": 4.1}, "mean_interband_ε2_from_800_to_2500_nm": 43}, "ground_state": {"method": "r²SCAN", "program": "dft", "energy_above_hull_meV_per_atom": 35, "magnetic_order": "none"}, "notes_on_the_results": {"notes": ["The free electrons' plasma energy is 4.11 eV (3.6 across c and 5.0 along c). The plasmon is given for light polarised along c, where the crystal conducts best. That polarisation's ε₁ first rises through zero at 5.99 eV, but with an ε₂ of 3.5 that is too damped to count as a plasmon. With such a loss a zero counts only if its width is under a fifth of its energy, and this one's width is 4.93 eV. That polarisation has no plasmon up to 21 eV.", "For light polarised along c, the ε₂ of the transitions between bands is already over 1 at 0.3 eV, the lowest energy that is looked at, so no onset is given.", "At 633 nm, by axis, ε is −8.0 + 15i across c and −14 + 6.1i along c. Depending on the polarisation, it reflects 62% across c and 82% along c, a contrast of 20 points.", "The absorption of a small sphere of it in water has no strong, clear peak between 0.5 and 5 eV, but rises to 86 μm² per μm³ by 5 eV. The sphere's plasmon needs ε₁ near −3.5 and a small ε₂.", "From 5.99 eV to 6.57 eV, ε₁ is negative for one polarisation and positive for another. But to count as hyperbolic it has to be larger in size than ε₂ in both, and no such range is 0.05 eV wide. Within that stretch it comes nearest at 6.18 eV, where ε is −0.26 + 3.7i across c and 0.24 + 3.5i along c."]}, "run_times": {"this_property": ["r²SCAN single point with independent-particle optics (19 atoms, 175 k-points, 290 bands, k·p interpolation between the k-points): 89 s on 16 vCPUs (Intel Xeon)."]}}